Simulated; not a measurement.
{"formula": "C15H17AuBrN5", "space_group": "P-1", "property": "refractive index and optical absorption", "method": {"name": "r²SCAN+rVV10 by independent particles, moved to HSE06's gap, without excitons, local fields, phonons or spin–orbit coupling", "program": "dft", "known_error": "In our tests on three crystals of molecules or rare-gas atoms the refractive index was 6 to 9% too high, partly because their relaxed cells are denser than the measured ones."}, "notes": ["Local fields, which are strong in a molecule or a molecular ion, would lower the index most along its bonds, and can halve the birefringence. If p, d or f levels of Au form a band edge, spin–orbit coupling mixes them, which can brighten a weak or forbidden transition, though not one that parity forbids, and can shrink the spread between polarisations.", "The onsets rest on HSE06's gap, which is too narrow in such crystals, and leave out excitons, which lower a real edge and so take back much of that error, or reverse it. In our two tests, that gap lay 0.3 and 0.4 eV above the measured edge of absorption.", "Coordinates of k are in the reciprocal axes of the conventional cell.", "The remaining notes are on the crystal's structure and ground state.", "In a crystal of molecules, the gap in r²SCAN+rVV10 was typically 35 to 45% narrower than by G₀W₀ in our tests."], "caution": "Some of these results are doubtful; see the notes after them.", "structure": {"cell": {"a": 8.06, "b": 10.839, "c": 11.255, "alpha": 114.53, "beta": 102.64, "gamma": 101.26}, "sites": [["Au", "2i", 0.2544, 0.4882, 0.0346], ["C", "2i", 0.1662, 0.1735, 0.6274], ["C", "2i", 0.1879, 0.4301, 0.7014], ["C", "2i", 0.1736, 0.0929, 0.6926], ["C", "2i", 0.1792, 0.8091, 0.1239], ["C", "2i", 0.2188, 0.3179, 0.8534], ["C", "2i", 0.2076, 0.7911, 0.9024], ["C", "2i", 0.2379, 0.1417, 0.9379], ["C", "2i", 0.2862, 0.6562, 0.2162], ["C", "2i", 0.2915, 0.8099, 0.0336], ["C", "2i", 0.2965, 0.8727, 0.3737], ["C", "2i", 0.312, 0.7982, 0.8212], ["C", "2i", 0.3562, 0.8049, 0.4437], ["C", "2i", 0.3922, 0.5633, 0.3772], ["C", "2i", 0.4353, 0.1644, -0.0032], ["C", "2i", 0.4944, 0.8199, 0.8712], ["N", "2i", 0.1942, 0.3106, 0.7279], ["N", "2i", 0.2034, 0.1825, 0.8299], ["N", "2i", 0.2539, 0.7799, 0.2351], ["N", "2i", 0.3484, 0.6726, 0.3454], ["N", "2i", 0.4665, 0.8326, 0.0837], ["H", "2i", 0.064, 0.4544, 0.7086], ["H", "2i", 0.0476, 0.728, 0.0587], ["H", "2i", 0.0642, 0.7722, 0.8641], ["H", "2i", 0.1462, 0.1489, 0.5209], ["H", "2i", 0.1594, 0.9137, 0.172], ["H", "2i", 0.1575, 0.9809, 0.6545], ["H", "2i", 0.1933, 0.4009, 0.5976], ["H", "2i", 0.1572, 0.0293, 0.8929], ["H", "2i", 0.1917, 0.2049, 0.0204], ["H", "2i", 0.3017, 0.5242, 0.7784], ["H", "2i", 0.2492, 0.7843, 0.7187], ["H", "2i", 0.2819, 0.9775, 0.4083], ["H", "2i", 0.2831, 0.5103, 0.3999], ["H", "2i", 0.409, 0.4828, 0.2867], ["H", "2i", 0.4089, 0.8399, 0.5531], ["H", "2i", 0.419, 0.1769, 0.1898], ["H", "2i", 0.484, 0.3865, 0.534], ["Br", "2i", 0.1777, 0.1888, 0.3168]], "relaxed_in": "r²SCAN+rVV10", "starting_structure": "a measured one from the Crystallography Open Database"}, "values": {"refractive_index_at_long_wavelengths": 1.77, "electronic_permittivity": 3.14, "refractive_index_at_589_nm": 1.82, "refractive_index_at_589_nm_by_polarisation": {"at 38° from a": 1.74, "at 26° from b": 1.8, "at 21° from c": 1.9}, "birefringence_at_long_wavelengths": 0.149, "birefringence_at_589_nm": 0.163, "abbe_number": 23, "onset_of_direct_absorption_at_1_per_μm_eV": 3.98, "onset_above_band_gap_eV": 0.11, "onset_of_direct_absorption_at_10_per_μm_eV": 4.37, "direct_absorption_at_589_nm_per_μm": 0, "efficiency_of_an_ideal_solar_cell_0.5_μm_thick_by_direct_absorption_percent": 0.0}, "ground_state": {"method": "r²SCAN+rVV10", "program": "dft", "energy_above_hull_meV_per_atom": 218, "magnetic_order": "none"}, "notes_on_the_results": {"notes": ["Every transition is moved up by 0.80 eV, which makes the least direct gap 3.93 eV, as in HSE06. The band gap in HSE06 is 3.87 eV, and without phonons nothing is absorbed between the two.", "The transition across r²SCAN+rVV10's least direct gap, at the zone-boundary point k = (0, 0, 0.5), is forbidden or nearly so: its Kane energy 2|p|²/m is under 0.01 eV. The first transition at that point whose mean Kane energy is 1 eV or more lies 0.64 eV higher.", "Some polarisation reaches 1 per μm at 3.96 eV, and at 4.45 eV all of them do, a spread of 0.49 eV. The first polarisation lies at 57° from c and the last at 28° from b, 90° apart.", "Up to 11 eV, the mean ε₂, smoothed by 0.1 eV, has peaks of 2.5 at 6.0 eV, 3.1 at 6.7 eV and 2.6 at 8.0 eV.", "Spin–orbit coupling, which is left out, narrows the least direct gap by 0.09 eV, and may move the onsets by as much."]}, "run_times": {"this_property": ["HSE06 single point with band energies (78 atoms, 12 k-points, bands at 6 k-points): 63 s on 32 vCPUs (Intel Xeon).", "r²SCAN+rVV10 single point with independent-particle optics (78 atoms, 36 k-points, 323 bands, k·p interpolation between the k-points): 1.8 min on 16 vCPUs (Intel Xeon).", "r²SCAN+rVV10 single point with independent-particle optics (78 atoms, 36 k-points, 1 k-point for the optics, 111 empty bands): 64 s on 16 vCPUs (Intel Xeon).", "Together these used 79 vCPU-minutes."]}}